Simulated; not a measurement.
{"formula": "FePd8Zn2", "space_group": "Immm", "property": "relaxed structure and formation energy", "method": {"name": "r²SCAN", "program": "dft", "known_error": "On magnetic metals in our tests, it missed measured formation enthalpies by 0.08 eV per atom and volumes by 2% on average. Its competing phases and elements may have used any of our builds. Put on one zero, their energies agreed within 0.13 meV per atom in nine of ten, but about one magnetic run in fifty ended in another state."}, "notes": ["A learned potential took the relaxation's first steps, and DFT finished it. No distortion of lower symmetry was looked for, except any that an order of spins or orbitals brings, so the crystal may be unstable against one.", "The hull is built from a list of measured and predicted phases of these elements, in the same method. Most of those were relaxed by a learned potential and then loosely by DFT, which in a few left the potential's cell as it was.", "In our tests the cohesive energies of 22 transition metals missed by 0.4 eV per atom on average, and a compound carries its elements' errors in proportion.", "The states at the Fermi level are averaged over about 0.1 eV.", "A label such as Pd1 counts that element's sites, in the structure's order.", "The formation energy is relative to ferromagnetic bcc Fe, fcc Pd (ferromagnetic in r²SCAN, unlike the real metal; the moments lower that metal by about 10 meV per Pd atom) and hcp Zn.", "Our list of phases has no other structure of this formula, so none was compared.", "r²SCAN puts the magnetic metals Cr, Fe and Co too low in energy beside many of their compounds, so one that has been made can seem unstable, most of all where that element is among its competing phases. In our tests, the formation energies of CoSb, Co₂P, Zr₂Co, HfCo₂, FeGe, FeSi and Cr₃Si lay about 0.1 to 0.2 eV per atom above measured ones, but those of Pt's alloys with Cr or Fe (CrPt₃, FePt, FePt₃ and Fe₃Pt) lay about as far below.", "r²SCAN can give a metal moments that are too large, or that the real one lacks, and can choose the wrong order."], "structure": {"cell": {"a": 4.064, "b": 6.85, "c": 11.705}, "sites": [["Fe", "2a", 0, 0, 0], ["Pd", "4h", 0, 0.1957, 0.5], ["Pd", "4j", 0.5, 0, 0.1449], ["Pd", "8l", 0, 0.2775, 0.1581], ["Zn", "4i", 0, 0, 0.3068]], "relaxed_in": "r²SCAN", "before_relaxation": {"source": "a calculated one from the Alexandria database", "space_group": "Immm", "cell": {"a": 4.103, "b": 6.887, "c": 11.877}, "sites": [["Fe", "2a", 0, 0, 0], ["Pd", "4h", 0, 0.1977, 0.5], ["Pd", "4j", 0.5, 0, 0.1461], ["Pd", "8l", 0, 0.2778, 0.1574], ["Zn", "4i", 0, 0, 0.3067]]}}, "values": {"formation_energy_eV_per_atom": -0.253, "energy_above_hull_meV_per_atom": 76, "cohesive_energy_eV_per_atom": 3.93, "band_gap_eV": 0.0, "states_at_fermi_level_per_eV_per_atom": 0.52, "unenhanced_sommerfeld_coefficient_mJ_per_K2_per_mol_of_atoms": 1.24, "density_g_per_cm3": 10.58, "volume_Å3_per_atom": 14.81, "magnetic_order": "ferromagnetic", "kind_of_order_is_decided_in_this_method": true, "net_moment_μB_per_formula_unit": 4.56, "dimensions_of_bonding": 3, "is_polar": false, "nearest_neighbours_Å": {"Pd–Zn": 2.57, "Fe–Pd": 2.65}, "neighbours": {"Fe": "12 Pd (8 at 2.65 and 4 at 2.91 Å) [cuboctahedron]", "Pd1": "2 Zn at 2.63 Å, 7 Pd (1 at 2.68, 2 at 2.69 and 4 at 2.75 Å) and 2 Fe at 2.91 Å", "Pd2": "2 Fe at 2.65 Å, 8 Pd (2 at 2.69, 2 at 2.76 and 4 at 2.79 Å) and 2 Zn at 2.78 Å [cuboctahedron]", "Pd3": "3 Zn (2 at 2.57 and 1 at 2.58 Å), 1 Fe at 2.65 Å and 8 Pd at 2.75 to 3.05 Å", "Zn": "10 Pd at 2.57 to 2.78 Å"}, "shortest_distances_of_other_pairs_Å": {"Fe–Zn": 3.59}, "lowest_mixture_of_other_formulas": [{"formula": "Pd2Zn", "space_group": "Pnma", "share_of_atoms": 0.545, "formation_energy_eV_per_atom": -0.48, "structure_is_from": "the Materials Project"}, {"formula": "Fe2Pd7", "space_group": "Fmmm", "share_of_atoms": 0.273, "formation_energy_eV_per_atom": -0.157, "structure_is_by_analogy": true}, {"formula": "FePd5", "space_group": "Cmmm", "share_of_atoms": 0.182, "formation_energy_eV_per_atom": -0.135, "structure_is_from": "Alexandria"}], "energy_above_that_mixture_meV_per_atom": 76}, "run_times": {"relaxation_and_ground_state": ["The learned potential PET-OMat, first guess at the structure, which DFT may not use (11 atoms): 7 s on 4 vCPUs (AMD EPYC).", "r²SCAN single point, 3 runs (11 atoms): from 15 s (72 k-points, spin-polarised) to 45 s (288 k-points, spin-polarised, light settings) on 4 vCPUs (Intel Xeon), summing to 85 s.", "r²SCAN single point, 11 runs (spin-polarised): from 12 s (11 atoms, 540 k-points) to 2.2 min (44 atoms, 160 k-points) on 16 vCPUs, summing to 7.3 min.", "r²SCAN relaxation (11 atoms, 240 k-points, spin-polarised, 6 steps): 18 s on 16 vCPUs (Intel Xeon).", "r²SCAN single point with band energies (11 atoms, 640 k-points, bands at 233 k-points, spin-polarised): 70 s on 16 vCPUs (Intel Xeon).", "Together these used 2.5 vCPU-hours."]}}